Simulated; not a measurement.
{"formula": "Cd2TcBr8", "space_group": "C2/m", "property": "band gap", "method": {"name": "HSE06, without phonons or spin–orbit coupling", "program": "dft", "known_error": "In our one test on a magnet of a 4d or 5d metal HSE06's gap was about 2 eV wider than the measured one, and in 44 magnetic insulators of 3d metals it missed by 0.7 eV on average."}, "notes": ["Whether the gap is direct is judged in the zone of the magnetic cell, which is twice as large as the crystal's primitive cell and folds its bands.", "The remaining notes are on the crystal's structure and ground state.", "r²SCAN+rVV10 can choose the wrong magnetic order, or give one to a crystal that really has none."], "values": {"band_gap_eV": 2.38, "gap_type": "indirect, but nearly direct", "least_direct_gap_eV": 2.4}, "structure": {"cell": {"a": 12.444, "b": 7.929, "c": 6.628, "beta": 89.79}, "sites": [["Cd", "4h", 0, 0.2758, 0.5], ["Tc", "2a", 0, 0, 0], ["Br", "4i", 0.12, 0, 0.6892], ["Br", "4i", 0.3616, 0, 0.353], ["Br", "8j", 0.1176, 0.2248, 0.1508]], "relaxed_in": "r²SCAN+rVV10", "starting_structure": "a calculated one from the Alexandria database"}, "ground_state": {"method": "r²SCAN+rVV10", "program": "dft", "energy_above_hull_meV_per_atom": 22, "band_gap_eV": 1.47, "magnetic_order": "antiferromagnetic"}, "run_times": {"this_property": ["HSE06 single point with band energies (22 atoms, 12 k-points, bands at 7 k-points, spin-polarised): 28 s on 32 vCPUs (AMD EPYC)."]}}